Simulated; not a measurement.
{"material": "amorphous La₅₀Hf₃₆Bi₁₄ oxide", "nominal_atomic_percent": {"Bi": 5.22, "Hf": 13.43, "La": 18.66, "O": 62.69}, "how_its_cells_were_made": "The learned potential PET-MAD-S 1.6 cooled 6 melts of about 100 atoms (starting temperature 4300 to 4500 K) at 95 to 99 K/ps, with its pressure corrected to DFT's, to 45% of their starting temperature, and then to 300 K in a few ps. VASP, in r²SCAN+rVV10 without spin, then relaxed each glass's atoms and volume at 0 K. Springs kept the hot anions from pairing. So fast a quench leaves more disorder than a real glass has, and the composition may really crystallise or unmix.", "cell": "Number 4 of 6. One cell's values scatter about the glass's.", "atoms_in_the_cell": {"Bi": 5, "Hf": 14, "La": 19, "O": 64}, "structure": {"method": "A learned potential's quench, last relaxed in r²SCAN+rVV10 by our DFT code.", "cubic_cell_side_angstrom": 11.749, "positions_angstrom": {"Bi": [[8.51, 6.81, 8.83], [3.5, 1.46, 5.4], [6.66, 8.07, 4.59], [10.99, 3.83, 6.41], [5.61, 4.21, 5.56]], "Hf": [[9.88, 7.03, 0.22], [10.02, 7.68, 6.0], [5.46, 2.14, 0.07], [3.16, 2.99, 2.54], [6.99, 0.18, 5.06], [3.97, 7.8, 2.22], [6.53, 9.57, 7.87], [6.46, 5.62, 1.98], [0.81, 8.49, 7.46], [11.65, 11.07, 11.4], [1.09, 5.33, 1.57], [7.24, 2.41, 2.87], [1.72, 7.74, 11.04], [1.38, 0.44, 7.91]], "La": [[4.02, 7.29, 8.18], [8.73, 3.58, 11.5], [9.59, 10.87, 7.88], [5.63, 1.19, 8.69], [3.01, 3.63, 7.96], [5.39, 11.13, 2.04], [4.03, 4.98, 11.33], [0.24, 0.66, 4.91], [1.31, 2.4, 11.16], [9.11, 10.06, 2.68], [0.09, 5.46, 9.33], [9.75, 5.23, 3.33], [3.63, 9.72, 5.32], [3.22, 10.69, 10.19], [2.22, 6.05, 5.05], [8.22, 11.7, 11.24], [6.15, 8.63, 11.21], [0.31, 8.47, 3.22], [10.88, 1.69, 2.02]], "O": [[0.41, 6.01, 3.34], [7.25, 11.52, 7.01], [5.09, 2.07, 2.33], [1.69, 2.09, 6.5], [7.23, 10.09, 1.03], [3.51, 5.42, 9.28], [7.13, 1.34, 1.13], [2.04, 11.34, 5.94], [4.74, 10.33, 8.29], [7.29, 10.41, 9.52], [10.58, 2.34, 11.58], [8.21, 6.38, 1.54], [6.25, 7.86, 8.95], [5.12, 2.78, 7.07], [11.5, 7.33, 10.89], [3.22, 0.99, 8.57], [4.73, 2.98, 10.08], [3.47, 2.78, 0.54], [9.81, 5.59, 5.74], [4.98, 0.23, 11.31], [0.27, 7.6, 5.58], [5.18, 9.06, 3.41], [9.65, 7.91, 4.07], [11.24, 10.72, 3.56], [4.24, 9.42, 1.03], [2.29, 1.46, 3.62], [9.02, 3.18, 2.11], [2.05, 7.34, 1.29], [1.1, 3.32, 1.81], [2.66, 8.19, 3.75], [11.22, 0.63, 7.13], [2.57, 8.08, 6.55], [0.98, 4.96, 6.72], [3.6, 8.29, 10.38], [9.55, 5.39, 10.26], [1.29, 9.64, 11.37], [8.26, 0.69, 3.52], [5.5, 8.58, 6.26], [8.33, 8.57, 7.09], [7.16, 4.44, 3.44], [10.06, 11.43, 0.96], [1.53, 10.17, 8.27], [5.14, 11.52, 4.52], [5.23, 6.51, 3.35], [1.51, 7.35, 8.96], [7.21, 1.98, 10.35], [10.45, 8.48, 1.42], [0.96, 3.3, 9.12], [0.85, 0.59, 0.85], [1.6, 5.38, 11.31], [8.47, 7.84, 10.67], [10.89, 9.49, 6.72], [6.61, 2.17, 4.83], [10.17, 10.99, 10.02], [4.01, 5.47, 6.51], [11.0, 3.06, 4.47], [3.85, 3.56, 4.5], [3.07, 5.02, 2.23], [10.77, 5.39, 1.12], [1.0, 0.34, 9.97], [6.27, 4.08, 0.68], [5.23, 6.8, 0.74], [7.52, 10.04, 4.47], [10.59, 7.15, 8.04]]}}, "density": {"method": "The volume that VASP's r²SCAN+rVV10 gave after the learned potential's quench.", "known_error": "It was 4% from the measured density (root mean square) in 45 oxide glasses and dense films.", "g_per_cm3": 7.38}, "thermal_conductivity": {"method": "Calculated by the harmonic theory of Allen and Feldman, in r²SCAN+rVV10 without spin, by our plane-wave PAW DFT code. That relaxed the cell's atoms again at its volume, to 0.003 eV/Å, and found its force constants by perturbation theory, at 500 eV and Γ. They were interpolated to 4×4×4 wavevectors, with the long-ranged forces of the Born charges. A mode's diffusivity sums its couplings to the others by the heat flux, and we gave that sum's delta function a Gaussian's standard deviation of 0.87 meV, which is four spacings of the lower half of the modes. The modes have Bose–Einstein statistics, and the structure is frozen at every temperature. Anharmonicity, the long free paths of sound waves, any electrons' heat and a film's interfaces are left out.", "known_error": "It usually reads low, and it failed its check on films. For about 55 bulk oxide glasses at room temperature, it gave a median 0.8 of the measured value, and 0.65 to 1.1 for eight in ten. About a quarter of those were measured as diffusivities, which we multiplied by our own heat capacities. For 19 oxide and nitride films the median was 0.8 too, but that range was 0.5 to 1.6, and it predicted the changes between one laboratory's films no better than assuming none. In–Zn and In–Ga–Zn oxides read 0.45 to 0.75, and no oxide of Hf or Zr could be checked. Other temperatures are nearly unchecked, and the cold values can be much lower still, as Si₃N₄'s was at 100 K.", "at_300_k_w_per_m_k": 0.659, "along_x_y_and_z_at_300_k_w_per_m_k": [0.628, 0.649, 0.7], "by_temperature_w_per_m_k": {"100 K": 0.363, "150 K": 0.482, "200 K": 0.565, "250 K": 0.621, "300 K": 0.659, "400 K": 0.704, "500 K": 0.728, "600 K": 0.742}}, "dielectric_response": {"method": "Perturbation theory in r²SCAN+rVV10 by our DFT code, on a shifted 2×2×2 mesh, with the ions' part from the harmonic modes at Γ. One soft mode can dominate that part in a cell.", "known_error": "These weren't themselves checked against measurements. In 356 oxide cells both constants were a median 2% above those of a method in VASP, whose static constant erred by about 25% against measured oxides. That one was 1.6 to 1.8 times too high for five of nine films with much La or Zr, and only 0.4 to 0.6 of the four highest measured constants, those of Nb₂O₅, SrTa₂O₆, LaLuO₃ and a bismuth borate.", "electronic_dielectric_constant": 4.27, "static_dielectric_constant": 22.7, "mean_born_charges_e": {"Bi": 3.64, "Hf": 4.75, "La": 4.14, "O": -2.55}}, "run_times": ["r²SCAN+rVV10 relaxation, perturbation theory with a field and Allen–Feldman sums in our DFT code (102 atoms): 1,085 s on 16 vCPUs (AMD EPYC)."]}